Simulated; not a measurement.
{"series": "Pt(cyclo[CCHCHCHCH])(CH3)3* → Pt(CH3)3* + cyclo[CCHCHCHCH]*, on the clean faces of conductors", "what_changes": "the face", "about": "These values are gathered from the members' own records, and the series may have further members that aren't given here. A pair of members is compared in the methods that have both. The methods disagree on it if two put it in opposite orders, each by more than any stated margin, and it's otherwise too close to tell if one is within that margin. Signs are counted likewise. A percentage is null where the mean size is within the margin. Agreement between methods doesn't show that they're right.", "quantities": [{"quantity": "the reaction's energy, in eV", "methods_and_checks": ["Plane-wave PAW DFT. rev-vdW-DF2 made the structures and vibrations, from starts that learned potentials proposed, and r²SCAN+rVV10, optB88-vdW and RPBE are single points on those structures. optB88-vdW is close kin to rev-vdW-DF2, so their agreement shows little, and RPBE has no dispersion, so it binds large fragments too weakly. A star marks what is adsorbed. Each fragment is alone in its cell on a clean face, where a film that grows is crowded and rough. Energies are electronic, with no zero-point energy unless they say so. Against 9 binding energies of H, O and small molecules on Ru, Rh and Ir, derived from measurements, the mean absolute error was 0.33 eV (29% of the mean size) in rev-vdW-DF2, 0.49 (43%) in r²SCAN+rVV10, 0.33 (29%) in optB88-vdW and 0.29 (25%) in RPBE. In rev-vdW-DF2, all of them were too strong. RPBE's error is mostly that of NH₃ and two alkanes, which it binds too weakly or not at all. In rev-vdW-DF2, 7 differences between them of over 0.2 eV (0.61 on average) were 25% off, and 100% had the right sign. So rev-vdW-DF2 missed our pass mark (0.2 eV and 25%, with differences under 50% off and 85% right in sign). Trends between faces are barely tested. No measured case had a halogen, a precursor or a large ligand, or was on Mo or a compound. In all 26 whole reactions that were checked against tabulated enthalpies (of metal halides, carbonyls and RuO₄), all four methods put the way from the gaseous precursor to the film too far uphill, by a mean 1.6 to 1.9 eV a molecule (47% to 57% of the mean size). Their spread doesn't show this error, and how it's shared among the steps is unknown."], "members": [{"member": "Pt(111)", "note": "Pt(cyclo[CCHCHCHCH])(CH3)3* has a ring that lies on the slab, and holds its Pt by only one carbon, so it's well on the way to splitting. Pt(cyclo[CCHCHCHCH])(CH3)3* has a pose 0.35 eV lower in rev-vdW-DF2 that counts as broken, though its Pt–C distance is only 2.69 Å, so its energy depends on where a bond is taken to end.", "rev-vdW-DF2": -0.04, "r²SCAN+rVV10": -0.11, "optB88-vdW": -0.04, "RPBE": -0.24}, {"member": "PtSi(011)", "rev-vdW-DF2": -0.49, "r²SCAN+rVV10": -0.53, "optB88-vdW": -0.41, "RPBE": -0.83}], "agreement": {"margin": 0.05, "all methods but RPBE": {"on_each_member's_sign": {"agree": 1, "disagree": 0, "too_close_to_tell": 1}, "on_each_pair's_order": {"agree": 1, "disagree": 0}}, "all methods": {"on_each_member's_sign": {"agree": 1, "disagree": 0, "too_close_to_tell": 1}, "on_each_pair's_order": {"agree": 1, "disagree": 0}}, "r²SCAN+rVV10 against rev-vdW-DF2": {"on_each_member's_sign": {"agree": 1, "disagree": 0, "too_close_to_tell": 1}, "on_each_pair's_order": {"agree": 1, "disagree": 0}, "mean_difference": -0.055, "mean_absolute_difference_as_percent_of_the_mean_size": 20.8, "mean_absolute_difference_in_changes_between_members_as_percent_of_their_mean_size": 6.7}, "optB88-vdW against rev-vdW-DF2": {"on_each_member's_sign": {"agree": 1, "disagree": 0, "too_close_to_tell": 1}, "on_each_pair's_order": {"agree": 1, "disagree": 0}, "mean_difference": 0.04, "mean_absolute_difference_as_percent_of_the_mean_size": 15.1, "mean_absolute_difference_in_changes_between_members_as_percent_of_their_mean_size": 17.8}, "RPBE against rev-vdW-DF2": {"on_each_member's_sign": {"agree": 1, "disagree": 0, "too_close_to_tell": 1}, "on_each_pair's_order": {"agree": 1, "disagree": 0}, "mean_difference": -0.27, "mean_absolute_difference_as_percent_of_the_mean_size": 101.9, "mean_absolute_difference_in_changes_between_members_as_percent_of_their_mean_size": 31.1}}}, {"quantity": "the barrier, as the rise from the reactants to the highest of them, the top and the products, in eV", "methods_and_checks": ["Plane-wave PAW DFT. rev-vdW-DF2 made the structures and vibrations, from starts that learned potentials proposed, and r²SCAN+rVV10, optB88-vdW and RPBE are single points on those structures. optB88-vdW is close kin to rev-vdW-DF2, so their agreement shows little, and RPBE has no dispersion, so it binds large fragments too weakly. A star marks what is adsorbed. Each fragment is alone in its cell on a clean face, where a film that grows is crowded and rough. Energies are electronic, with no zero-point energy unless they say so. Against 15 barriers of small molecules on Ru, Rh, Ir and NiAl, derived from measurements (three are those of functionals that match molecular beams, one of them RPBE), the mean absolute error was 0.41 eV (46% of the mean size) in rev-vdW-DF2, 0.50 (55%) in r²SCAN+rVV10, 0.35 (39%) in optB88-vdW and 0.16 (18%) in RPBE. On average rev-vdW-DF2 put the 7 from the gas 0.56 eV (77%) too low, the 5 splittings on the surface 0.29 eV (31%) too low and the 3 recombinations 0.28 eV (22%) too high. In rev-vdW-DF2, 29 differences between them of over 0.2 eV (0.87 on average) were 58% off, and 86% had the right sign. So rev-vdW-DF2 missed our pass mark (0.2 eV and 25%, with differences under 50% off and 85% right in sign). RPBE met it. Trends between faces are barely tested. No measured case had a halogen, a precursor or a large ligand, or was on Mo or a silicide. In all 26 whole reactions that were checked against tabulated enthalpies (of metal halides, carbonyls and RuO₄), all four methods put the way from the gaseous precursor to the film too far uphill, by a mean 1.6 to 1.9 eV a molecule (47% to 57% of the mean size). Their spread doesn't show this error, and how it's shared among the steps is unknown."], "members": [{"member": "Pt(111)", "note": "Pt(cyclo[CCHCHCHCH])(CH3)3* has a ring that lies on the slab, and holds its Pt by only one carbon, so it's well on the way to splitting. Pt(cyclo[CCHCHCHCH])(CH3)3* has a pose 0.35 eV lower in rev-vdW-DF2 that counts as broken, though its Pt–C distance is only 2.69 Å, so its energy depends on where a bond is taken to end. On a rigid slab the saddle has no imaginary mode, so its lowest one is left out of the rates.", "rev-vdW-DF2": 0.33, "r²SCAN+rVV10": 0.39, "optB88-vdW": 0.21, "RPBE": 0.08}, {"member": "PtSi(011)", "rev-vdW-DF2": 0.71, "r²SCAN+rVV10": 0.86, "optB88-vdW": 0.73, "RPBE": 0.71}], "agreement": {"margin": 0.05, "all methods but RPBE": {"on_each_member's_sign": {"agree": 2, "disagree": 0}, "on_each_pair's_order": {"agree": 1, "disagree": 0}}, "all methods": {"on_each_member's_sign": {"agree": 2, "disagree": 0}, "on_each_pair's_order": {"agree": 1, "disagree": 0}}, "r²SCAN+rVV10 against rev-vdW-DF2": {"on_each_member's_sign": {"agree": 2, "disagree": 0}, "on_each_pair's_order": {"agree": 1, "disagree": 0}, "mean_difference": 0.105, "mean_absolute_difference_as_percent_of_the_mean_size": 20.2, "mean_absolute_difference_in_changes_between_members_as_percent_of_their_mean_size": 23.7}, "optB88-vdW against rev-vdW-DF2": {"on_each_member's_sign": {"agree": 2, "disagree": 0}, "on_each_pair's_order": {"agree": 1, "disagree": 0}, "mean_difference": -0.05, "mean_absolute_difference_as_percent_of_the_mean_size": 13.5, "mean_absolute_difference_in_changes_between_members_as_percent_of_their_mean_size": 36.8}, "RPBE against rev-vdW-DF2": {"on_each_member's_sign": {"agree": 2, "disagree": 0}, "on_each_pair's_order": {"agree": 1, "disagree": 0}, "mean_difference": -0.125, "mean_absolute_difference_as_percent_of_the_mean_size": 24.0, "mean_absolute_difference_in_changes_between_members_as_percent_of_their_mean_size": 65.8}}}]}